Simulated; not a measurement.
{"formula": "Y3Sc2Cu3", "space_group": "Immm", "property": "relaxed structure and formation energy", "method": {"name": "r²SCAN", "program": "dft", "known_error": "On alloys and other crystals with few anions or none in our tests, it missed measured formation enthalpies by 0.05 eV per atom and volumes by 1.5% on average. Its competing phases and elements may have used any of our builds. Put on one zero, their energies agreed within 0.13 meV per atom in nine of ten, but about one magnetic run in fifty ended in another state."}, "notes": ["A learned potential took the relaxation's first steps, and DFT finished it. No distortion of lower symmetry was looked for, except any that an order of spins or orbitals brings, so the crystal may be unstable against one.", "The hull is built from a list of measured and predicted phases of these elements, in the same method. Most of those were relaxed by a learned potential and then loosely by DFT, which in a few left the potential's cell as it was.", "In our tests the cohesive energies of 22 transition metals missed by 0.4 eV per atom on average, and a compound carries its elements' errors in proportion.", "The states at the Fermi level are averaged over about 0.1 eV.", "A label such as Y1 counts that element's sites, in the structure's order.", "The formation energy is relative to hcp Y (ferromagnetic in r²SCAN, unlike the real metal; the moments lower that metal by about 40 meV per Y atom), hcp Sc (ferromagnetic in r²SCAN, unlike the real metal; the moments lower that metal by about 40 meV per Sc atom) and fcc Cu.", "Our list of phases has no other structure of this formula, so none was compared."], "values": {"formation_energy_eV_per_atom": -0.154, "energy_above_hull_meV_per_atom": 45, "cohesive_energy_eV_per_atom": 4.17, "band_gap_eV": 0.0, "states_at_fermi_level_per_eV_per_atom": 0.85, "unenhanced_sommerfeld_coefficient_mJ_per_K2_per_mol_of_atoms": 2.0, "density_g_per_cm3": 5.22, "volume_Å3_per_atom": 21.77, "magnetic_order": "none", "dimensions_of_bonding": 3, "is_polar": false, "nearest_neighbours_Å": {"Sc–Cu": 2.76, "Y–Cu": 2.98}, "neighbours": {"Y1": "8 Cu (4 at 3.02 and 4 at 3.03 Å) and 6 Y (2 at 3.44 and 4 at 3.47 Å)", "Y2": "6 Cu (2 at 2.98 and 4 at 3.02 Å), 4 Sc (2 at 3.33 and 2 at 3.56 Å) and 4 Y (2 at 3.44 and 2 at 3.47 Å)", "Sc": "2 Cu at 2.76 Å (77° apart), 6 Sc (4 at 3.15 and 2 at 3.44 Å) and 4 Y (2 at 3.33 and 2 at 3.56 Å)", "Cu1": "8 Y (4 at 2.98 and 4 at 3.02 Å) and 6 Cu (2 at 3.44 and 4 at 3.52 Å)", "Cu2": "2 Sc at 2.76 Å, 6 Y (4 at 3.02 and 2 at 3.03 Å) and 4 Cu (2 at 3.44 and 2 at 3.52 Å)"}, "lowest_mixture_of_other_formulas": [{"formula": "YCu", "space_group": "Pnma", "share_of_atoms": 0.5, "formation_energy_eV_per_atom": -0.242, "structure_is_from": "the Materials Project"}, {"formula": "Sc2Cu", "space_group": "Pnma", "share_of_atoms": 0.375, "formation_energy_eV_per_atom": -0.205, "structure_is_by_analogy": true}, {"formula": "Y", "share_of_atoms": 0.125}], "energy_above_that_mixture_meV_per_atom": 45}, "structure": {"cell": {"a": 3.443, "b": 4.966, "c": 20.371}, "sites": [["Y", "2a", 0, 0, 0], ["Y", "4j", 0.5, 0, 0.3807], ["Sc", "4i", 0, 0, 0.228], ["Cu", "2c", 0.5, 0.5, 0], ["Cu", "4j", 0.5, 0, 0.1223]], "relaxed_in": "r²SCAN", "before_relaxation": {"source": "a calculated one from the Alexandria database", "space_group": "Immm", "cell": {"a": 3.446, "b": 4.987, "c": 20.467}, "sites": [["Y", "2a", 0, 0, 0], ["Y", "4j", 0.5, 0, 0.3794], ["Sc", "4i", 0, 0, 0.2294], ["Cu", "2c", 0.5, 0.5, 0], ["Cu", "4j", 0.5, 0, 0.1225]]}}, "notes_on_the_results": {"notes": ["The relaxed crystal is itself among the listed phases, one from Alexandria.", "No lower state came from starting with parallel or opposed spins."]}, "run_times": {"relaxation_and_ground_state": ["The learned potential PET-MAD, first guess at the structure, which DFT may not use (8 atoms): 11 s on 4 vCPUs (AMD EPYC).", "r²SCAN single point, 14 runs (8 atoms): from 11 s (240 k-points, light settings) to 29 s (240 k-points, spin-polarised, light settings) on 4 vCPUs (AMD EPYC), summing to 4.6 min.", "r²SCAN single point, 4 runs (16 atoms, spin-polarised, light settings): from 15 s (100 k-points) to 23 s (120 k-points) on 16 vCPUs (AMD EPYC), summing to 77 s.", "r²SCAN relaxation (8 atoms, 288 k-points, 5 steps): 10 s on 16 vCPUs (AMD EPYC).", "r²SCAN single point with band energies (8 atoms, 336 k-points, bands at 229 k-points): 11 s on 16 vCPUs (AMD EPYC).", "Together these used 45 vCPU-minutes."]}}